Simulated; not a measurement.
{"formula": "AgVTeO6", "space_group": "P-31c", "property": "spin–orbit splittings at the band edges", "method": {"name": "r²SCAN with spin–orbit coupling", "program": "dft", "known_error": "In our tests on 11 semiconductors with no atom heavier than tellurium, r²SCAN's split-off energies were typically 5% under the measured ones (in Carrier and Wei, arXiv:cond-mat/0403409), while its gaps are usually too narrow, and its spin splittings have had only one test against measurement (Sakano et al., arXiv:1205.3005)."}, "notes": ["The bands, and so the gap, were made self-consistent with spin–orbit coupling, with no atom moved.", "The crystal has an inversion, which with time reversal keeps every level twofold, so no band's spins are split.", "The remaining notes are on the crystal's structure and ground state.", "r²SCAN puts Cu's and Ag's filled d levels too high, so such a compound's gap is typically 0.8 to 1.5 eV too narrow, and can close."], "structure": {"cell": {"a": 5.098, "c": 10.062}, "sites": [["Ag", "2b", 0, 0, 0], ["V", "2c", "1/3", "2/3", 0.25], ["Te", "2d", "2/3", "1/3", 0.25], ["O", "12i", 0.0067, 0.3863, 0.1445]], "relaxed_in": "r²SCAN", "starting_structure": "a calculated one from the Alexandria database"}, "values": {"r²SCAN_gap_without_the_coupling_eV": 0.16, "r²SCAN_gap_with_the_coupling_eV": 0.15, "valence_top_at": "M", "conduction_bottom_at": "Γ", "valence_spin_splitting_meV": 0, "valence_spin_splitting_coefficient_α_eV_Å": 0, "conduction_spin_splitting_meV": 0, "conduction_spin_splitting_coefficient_α_eV_Å": 0}, "ground_state": {"method": "r²SCAN", "program": "dft", "energy_above_hull_meV_per_atom": 36, "magnetic_order": "none"}, "notes_on_the_results": {"notes": ["Without the coupling, neither edge is a threefold level that lies clear of the other bands, so no split-off energy is given."]}, "run_times": {"this_property": ["r²SCAN+SOC single point with band energies (18 atoms, 75 k-points, with a search for the band edges over many further k-points): 16 s on 16 vCPUs (AMD EPYC)."]}}